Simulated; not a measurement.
{"formula": "Y6CrSi2S14", "space_group": "P1", "property": "lattice thermal conductivity", "of": {"temperature_K": 300}, "method": {"name": "the phonons' Boltzmann equation with three-phonon, four-phonon and isotope scattering but none by spins, and wave-like tunnelling between branches, on forces from r²SCAN", "program": "The DFT code, phono3py 4.13 and FourPhonon 1.3, with our own scripts for the force constants", "known_error": "In our test of r²SCAN near 300 K on 44 crystals that are bonded in three dimensions, it lay typically 13% above single crystals' measured values and 50% above polycrystals', and one in ten was off by a factor of 2. None of those was a metal or a magnet, or held hydrogen."}, "notes": ["The crystal is taken as perfectly ordered, and any mixing of its elements on one kind of site, as in a solid solution, would usually lower the conductivity, and greatly if their masses differ widely.", "The conductivity is a mean over directions, for the perfect lattice as it is at 0 K, whether or not that survives to this temperature.", "The force constants were fitted to the forces in 142 randomly displaced supercells, with Born charges found by perturbation theory with PBEsol+U, on the crystal as relaxed in that, with a U of 2.8 eV on Cr.", "The forces are those of the antiferromagnetic state that was calculated, at 0 K. Heat that the spins carry is left out, and so is their scattering of phonons. That scattering would lower the lattice's part, above all where the spins are disordered. In our test at 300 K, MnF₂, MnO and MnTe, and NiO and Fe₂O₃ with a U, came out at 0.7 to 1.4 times their measured conductivities, but Cr₂O₃ at 3.4 times.", "The strongest bonds set the cubic forces' share, which says little of a loosely held atom.", "The carriers' medians are weighted by the heat that each mode carries, and that of the free path needn't be the product of the other two. These medians follow whichever modes still carry the heat, so more scattering can raise them.", "Branches are counted from the lowest at each wavevector.", "The phonons' mesh has 275 wavevectors, and a listed mode's share of the heat is that of all its equivalent wavevectors together. The modes nearest Γ also stand for the longer waves that the mesh misses, so their shares, and those of the lowest frequencies, depend on the mesh.", "Tunnelling between branches is in the conductivity, and is left out of the shares of the heat and of the medians.", "An element's sites are numbered in the order in which the structure lists them.", "The heat capacity and the diffusivity too are the vibrations' alone.", "Wavevectors q are in the reciprocal axes of the conventional cell.", "The remaining notes are on the crystal's structure and ground state.", "r²SCAN can choose the wrong magnetic order, or give one to a crystal that really has none."], "caution": "The crystal's structure or ground state is in some doubt; see the notes after the results.", "structure": {"cell": {"a": 5.683, "b": 9.769, "c": 9.865, "alpha": 60.6, "beta": 89.62, "gamma": 89.98}, "sites": [["Y", "1a", 0, 0, 0], ["Y", "1a", 0.0005, 0.8987, 0.5878], ["Y", "1a", 0.0033, 0.482, 0.0967], ["Y", "1a", 0.5025, 0.3586, 0.8635], ["Y", "1a", 0.5047, 0.2547, 0.4543], ["Y", "1a", 0.506, 0.7696, 0.3579], ["Cr", "1a", 0.286, 0.1279, 0.2236], ["Si", "1a", 0.4123, 0.7951, 0.8936], ["Si", "1a", 0.9196, 0.4588, 0.5586], ["S", "1a", 0.0348, 0.2906, 0.9669], ["S", "1a", 0.0514, 0.2166, 0.3781], ["S", "1a", 0.0524, 0.8857, 0.3181], ["S", "1a", 0.2645, 0.0223, 0.7516], ["S", "1a", 0.2638, 0.7126, 0.1195], ["S", "1a", 0.2651, 0.6489, 0.8116], ["S", "1a", 0.2884, 0.4617, 0.5567], ["S", "1a", 0.5184, 0.3713, 0.1373], ["S", "1a", 0.5206, 0.0403, 0.0701], ["S", "1a", 0.5367, 0.9632, 0.4857], ["S", "1a", 0.7699, 0.2315, 0.701], ["S", "1a", 0.7703, 0.6071, 0.6378], ["S", "1a", 0.7733, 0.5415, 0.3327], ["S", "1a", 0.7815, 0.7922, 0.8972]], "relaxed_in": "r²SCAN", "starting_structure": "a calculated one from the Materials Project"}, "values": {"conductivity_W_per_m_K": 1.6, "conductivity_by_axis_W_per_m_K": {"a": 1.7, "b": 1.6, "c": 1.6}, "isotopically_pure_conductivity_W_per_m_K": 1.6, "conductivity_in_100_nm_grains_W_per_m_K": 1.2, "conductivity_by_axis_within_one_100_nm_grain_W_per_m_K": {"a": 1.3, "b": 1.2, "c": 1.2}, "frequency_below_which_heat_is_carried_in_100_nm_grains_cm-1": {"50%": 50, "90%": 122}, "percent_of_heat_by_the_lowest_three_branches_in_100_nm_grains": 74, "lattice_thermal_diffusivity_mm2_per_s": 0.9, "isochoric_heat_capacity_MJ_per_m3_K": 1.78, "heat_carriers": {"median_free_path_nm": 34, "median_speed_km_per_s": 3.0, "median_lifetime_ps": 8.6, "percent_of_heat_capacity_that_carries_half_the_heat": 0.35}, "frequency_below_which_heat_is_carried_cm-1": {"50%": 44, "90%": 95}, "percent_of_heat_by_frequency_cm-1": {"0 to 20": 5, "20 to 40": 30, "40 to 60": 41, "60 to 80": 10, "80 to 100": 5, "100 to 120": 2, "120 to 140": 2, "140 to 160": 1, "over 160": 4}, "percent_of_heat_by_branch": {"1": 24, "2": 29, "3": 28, "4": 4, "5": 2, "6": 2, "7 to 69": 11}, "modes_that_carry_the_most_heat": [{"branch": 3, "at": "q = (1/11, 0, 0)", "equivalent_wavevectors": 2, "frequency_cm-1": 27, "speed_km_per_s": 5.0, "lifetime_ps": 29, "percent_of_heat": 4.5}, {"branch": 3, "at": "q = (0, 0, 1/5)", "equivalent_wavevectors": 2, "frequency_cm-1": 43, "speed_km_per_s": 5.3, "lifetime_ps": 13, "percent_of_heat": 3.5}, {"branch": 3, "at": "q = (0, 1/5, 1/5)", "equivalent_wavevectors": 2, "frequency_cm-1": 44, "speed_km_per_s": 5.2, "lifetime_ps": 12, "percent_of_heat": 3.0}, {"branch": 3, "at": "q = (0, 1/5, 0)", "equivalent_wavevectors": 2, "frequency_cm-1": 44, "speed_km_per_s": 5.2, "lifetime_ps": 11, "percent_of_heat": 2.7}, {"branch": 2, "at": "q = (1/11, 0, 0)", "equivalent_wavevectors": 2, "frequency_cm-1": 19, "speed_km_per_s": 3.3, "lifetime_ps": 36, "percent_of_heat": 2.5}, {"branch": 1, "at": "q = (1/11, 0, 0)", "equivalent_wavevectors": 2, "frequency_cm-1": 17, "speed_km_per_s": 3.3, "lifetime_ps": 33, "percent_of_heat": 2.3}, {"branch": 1, "at": "q = (0, 1/5, 0)", "equivalent_wavevectors": 2, "frequency_cm-1": 25, "speed_km_per_s": 3.0, "lifetime_ps": 24, "percent_of_heat": 2.1}, {"branch": 3, "at": "q = (1/11, −1/5, 0)", "equivalent_wavevectors": 2, "frequency_cm-1": 55, "speed_km_per_s": 5.3, "lifetime_ps": 9.6, "percent_of_heat": 2.1}], "heat_capacity_weighted_anharmonic_linewidth_percent_of_frequency": 2.3, "cubic_forces_at_classical_thermal_displacements_percent_of_harmonic": 16, "four_phonon_percent_of_heat_carrying_phonons_scattering": 6, "tunnelling_percent_of_conductivity": 17}, "ground_state": {"method": "r²SCAN", "program": "dft", "energy_above_hull_meV_per_atom": 0, "magnetic_order": "antiferromagnetic"}, "notes_on_the_results": {"notes": ["The conductivity would be 5% higher without four-phonon scattering, and unchanged in the relaxation-time approximation.", "Our own correction for the longest sound waves, which phono3py's mesh samples poorly, gives 17% of the conductivity.", "The grains' walls are taken to scatter every phonon. The conductivity in grains includes 0.27 W/(m K) of tunnelling, which was calculated again with the walls' scattering added to the modes' widths. The values by axis within one grain include tunnelling.", "Tunnelling isn't calculated again for the mean values without four-phonon scattering and with one isotope of each element, but is held at 0.27 W/(m K).", "By the fitted force constants, the lowest optical mode at Γ is 62 cm⁻¹, with 73% of its kinetic energy on Y (14% on Y1 and 13% on Y5) and 24% on S; and the lowest mode of the waves that double the cell, at q = (0, 1/2, 0), is 52 cm⁻¹, with 60% of its kinetic energy on Y (13% on Y4 and 11% on Y2) and 34% on S. A mode can be low because its atoms are heavy, so these shares needn't show which atom is held most loosely.", "A separate calculation of its harmonic spectrum, by frozen waves, found no imaginary mode at its own wavevectors.", "The remaining notes are on the crystal's structure and ground state.", "The crystal's relaxation began in space group P3 with 23 atoms in the primitive cell, and didn't keep that symmetry.", "Without a U, the gap in r²SCAN of a compound with moments on an open d shell can be several times too narrow."]}, "run_times": {"this_property": ["Drawing of randomly displaced supercells: 12 s on 4 vCPUs (AMD EPYC).", "r²SCAN single point, 146 runs (spin-polarised): from 37 s (138 atoms, 2 k-points) to 7.3 min (230 atoms, 2×2×2 k-mesh) on 16 vCPUs (AMD EPYC), summing to 5.0 h.", "PBEsol+U single point, 4 runs (46 atoms, spin-polarised): from 23 s (12 k-points) to 1.7 min (4×4×4 k-mesh) on 16 vCPUs (AMD EPYC), summing to 3.8 min.", "PBEsol+U search for the lowest filling of the orbitals (46 atoms, 4 k-points, spin-polarised, light settings): 85 s on 4 vCPUs (AMD EPYC).", "PBEsol+U relaxation (46 atoms, 3×3×3 k-mesh, spin-polarised, 7 steps): 1.9 min on 16 vCPUs (AMD EPYC).", "PBEsol+U single point with band energies, 3 runs (46 atoms, 48 k-points, spin-polarised): from 1.8 min (bands at 30 k-points) to 4.1 min (bands at 124 k-points) on 16 vCPUs (AMD EPYC), summing to 8.8 min.", "PBEsol+U DFPT permittivity and Born charges with their ground state (46 atoms, 36 k-points, further k-points of its own for the field's response, spin-polarised): 11 min on 16 vCPUs (AMD EPYC).", "phono3py and FourPhonon, phonon Boltzmann transport with three-phonon scattering and randomly sampled four-phonon processes, after a fit of force constants to given forces (23 atoms, 275 three-phonon q-points): 77 min on 16 vCPUs (Intel Xeon).", "Together these used 108 vCPU-hours."]}}